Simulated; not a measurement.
{"formula": "Ba2Lu2O5", "space_group": "Ima2", "property": "surface energy and band edges", "of": {"face": "(1 1 0)", "terminations": ["half a plane of Lu, with BaO at 0.47 Å beneath it as cut", "half a plane of Lu, with BaO at 0.47 Å beneath it as cut"]}, "method": {"name": "r²SCAN on a slab, with HSE06 for the band edges that are marked so", "program": "dft", "known_error": "In our tests on ten faces, ionisation energies were on average 0.4 eV off in HSE06 and 0.8 in r²SCAN, and up to 1.1 and 1.7 too low (MgO), and seven faces' affinities 0.3 and 0.4 eV off on average, and up to 0.9 and 1.2; the surface energy is untested."}, "notes": ["The band edges are the crystal's own, and leave out the face's states in the gap, which either side may hold.", "The cut leaves half of one plane on each side, and a face that ends in a whole plane can have very different values.", "The cut breaks 14.7 Ba–O (2.66 to 2.88 Å) and 5.5 Lu–O (2.20 to 2.31 Å) bonds per nm², for the two new faces together.", "The slab's two sides end in the same planes, but their atoms may lie differently, so its energy and stress are their means, and any pair of numbers has one for each.", "The slab is bare and stoichiometric. A learned potential (PET-OMat) chose its cut and starting positions, from which r²SCAN relaxed it, with its middle held. A reconstruction may have been missed.", "The remaining notes are on the crystal's structure and ground state.", "The gap in r²SCAN is typically 20 to 30% too narrow, by our tests."], "caution": "Some of these results are doubtful; see the notes after them.", "values": {"mean_surface_energy_J_per_m2": 1.06, "ionisation_energy_eV": [2.96, 2.95], "electron_affinity_eV": [0.35, 0.34], "ionisation_energy_hse06_eV": [3.79, 3.78], "electron_affinity_hse06_eV": [-0.02, -0.02], "empty_surface_states_below_conduction_bottom_eV": 1.01, "mean_tensile_surface_stress_averaged_over_directions_N_per_m": 0.3, "outer_atoms_move_out_from_slab_middle_A": [{"Lu": -0.33}, {"Lu": -0.34}]}, "structure": {"cell": {"a": 16.55, "b": 6.312, "c": 6.132}, "sites": [["Ba", "8c", 0.1071, 0.0222, 0], ["Lu", "4a", 0, 0, 0.4933], ["Lu", "4b", 0.25, 0.5691, 0.0316], ["O", "4b", 0.25, 0.6412, 0.3651], ["O", "8c", 0.0113, 0.7456, 0.2461], ["O", "8c", 0.1373, 0.0642, 0.4721]], "relaxed_in": "r²SCAN", "starting_structure": "a calculated one from the Open Quantum Materials Database", "slab": {"atoms": 108, "thickness_A": 17.7, "surface_cell": {"a": 9.37, "b": 12.26, "gamma": 109.1}}}, "ground_state": {"method": "r²SCAN", "program": "dft", "energy_above_hull_meV_per_atom": 36, "magnetic_order": "none"}, "notes_on_the_results": {"notes": ["The lowest of the face's empty states lies only 1.35 eV under the lower of the two vacuum levels. If it's on that side, it may reach well outside the face.", "The remaining notes are on the crystal's structure and ground state.", "Another structure of this formula, one built by analogy in space group Pbam, lies 6 meV per atom below the crystal."]}, "run_times": {"this_property": ["The learned potential PET-OMat, first guess at the structure, which DFT may not use (18 atoms): 13 s on 4 vCPUs (AMD EPYC).", "The learned potential PET-OMat, screening and relaxations of candidate slabs, 5 runs (at most 128 atoms): from 1.7 min (1 face) to 4.7 min (12 faces) on 16 vCPUs, summing to 15 min.", "r²SCAN single point, 22 runs: from 21 s (36 atoms, 30 k-points) to 21 min (90 atoms, 42 k-points, cell with vacuum) on 16 vCPUs, summing to 81 min.", "r²SCAN single point, 3 runs (18 atoms): from 24 s (54 k-points) to 38 s (48 k-points) on 4 vCPUs (AMD EPYC), summing to 96 s.", "r²SCAN single point, 2 runs: 46 s (18 atoms, 63 k-points) and 67 s (36 atoms, 30 k-points) on 4 vCPUs (Intel Xeon 6975P-C).", "r²SCAN single point (18 atoms, 735 k-points): 5 s on one H100 GPU.", "r²SCAN relaxation in a fixed cell, 2 runs (4 k-points, cell with vacuum, 6 steps): 76 s (72 atoms) and 1.9 min (108 atoms) on 16 vCPUs (AMD EPYC).", "r²SCAN single point with band energies (108 atoms, 6 k-points, bands at 14 k-points, cell with vacuum): 3.7 min on 16 vCPUs (AMD EPYC).", "r²SCAN single point with band energies, 2 runs (18 atoms, 32 k-points, bands at 1 k-point): 14 to 19 s each on 4 vCPUs.", "HSE06 single point, 2 runs: 28 s (18 atoms, 32 k-points) and 2.1 min (72 atoms, 2 k-points, cell with vacuum) on 16 vCPUs (AMD EPYC).", "Together these used 28 vCPU-hours and 5 s of an H100.", "These runs were for 8 cuts of its faces together."]}}